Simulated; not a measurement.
{"formula": "AgIn3Bi2", "space_group": "Cmcm", "property": "relaxed structure and formation energy", "method": {"name": "r²SCAN+rVV10", "program": "dft"}, "notes": ["A learned potential took the relaxation's first steps, and DFT finished it. No distortion of lower symmetry was looked for, except any that an order of spins or orbitals brings, so the crystal may be unstable against one.", "The values with spin–orbit coupling rest on a further run, with no atom moved. All the others leave it out.", "The hull is built from a list of measured and predicted phases of these elements, in the same method. Most of those were relaxed by a learned potential and then loosely by DFT, which in a few left the potential's cell as it was.", "In our tests the cohesive energies of 22 transition metals missed by 0.4 eV per atom on average, and a compound carries its elements' errors in proportion.", "Without spin–orbit coupling, which lowers free atoms of Tl, Pb, Bi and Po, the cohesive energy is too high.", "The states at the Fermi level are averaged over about 0.1 eV.", "A label such as In1 counts that element's sites, in the structure's order.", "The formation energy is relative to fcc Ag, fcc In and rhombohedral Bi.", "Our list of phases has no other structure of this formula, so none was compared."], "values": {"formation_energy_eV_per_atom": 0.087, "energy_above_hull_meV_per_atom": 132, "cohesive_energy_eV_per_atom": 2.61, "band_gap_eV": 0.0, "states_at_fermi_level_per_eV_per_atom": 0.36, "unenhanced_sommerfeld_coefficient_mJ_per_K2_per_mol_of_atoms": 0.84, "density_g_per_cm3": 8.89, "volume_Å3_per_atom": 27.09, "magnetic_order": "none", "formation_energy_with_spin_orbit_eV_per_atom": 0.092, "band_gap_with_spin_orbit_eV": 0.0, "states_at_fermi_level_with_spin_orbit_per_eV_per_atom": 0.38, "dimensions_of_bonding": 3, "is_polar": false, "nearest_neighbours_Å": {"Ag–In": 2.72, "Ag–Bi": 3.14, "In–In": 3.23}, "neighbours": {"Ag": "4 In (1 at 2.72, 1 at 2.85 and 2 at 3.32 Å) and 4 Bi at 3.14 Å", "In1": "2 Ag at 2.72 and 2.85 Å (180° apart), 2 In at 3.23 Å and 4 Bi at 3.28 Å", "In2": "5 In (1 at 3.23 and 4 at 3.57 Å), 1 Ag at 3.32 Å and 6 Bi (2 at 3.35, 2 at 3.43 and 2 at 3.44 Å)", "Bi": "2 Ag at 3.14 Å, 8 In at 3.28 to 3.44 Å and 2 Bi at 3.57 Å"}, "lowest_mixture_of_other_formulas": [{"formula": "InBi", "space_group": "F-43m", "share_of_atoms": 0.667, "formation_energy_eV_per_atom": -0.04, "structure_is_from": "the Materials Project"}, {"formula": "Ag10In7", "space_group": "C2/m", "share_of_atoms": 0.218, "formation_energy_eV_per_atom": -0.058, "structure_is_by_analogy": true}, {"formula": "AgIn2", "space_group": "Fm-3m", "share_of_atoms": 0.115, "formation_energy_eV_per_atom": -0.053, "structure_is_by_analogy": true}], "energy_above_that_mixture_meV_per_atom": 132}, "structure": {"cell": {"a": 16.337, "b": 5.578, "c": 7.135}, "sites": [["Ag", "4c", 0, 0.2284, 0.25], ["In", "4c", 0, 0.7169, 0.25], ["In", "8g", 0.182, 0.492, 0.25], ["Bi", "8e", 0.1377, 0, 0]], "relaxed_in": "r²SCAN+rVV10", "before_relaxation": {"source": "a calculated one from the Alexandria database", "space_group": "Cmcm", "cell": {"a": 16.82, "b": 5.951, "c": 6.769}, "sites": [["Ag", "4c", 0, 0.2252, 0.25], ["In", "4c", 0, 0.7011, 0.25], ["In", "8g", 0.1815, 0.4924, 0.25], ["Bi", "8e", 0.1365, 0, 0]]}}, "notes_on_the_results": {"notes": ["The InBi in the mixture lies 13 meV per atom below a measured form, which is in space group P4/nmm (COD 9008957).", "The AgIn₂ in the mixture lies 4 meV per atom below a measured form, which is in space group I4/mcm (COD 1509415).", "No moments survive from a start with parallel spins."], "on_the_method": {"known_error": "On compounds with a large volume per atom in our tests, it missed measured formation enthalpies by 0.06 eV per atom and volumes by 1.7% on average. Its competing phases and elements may have used any of our builds. Put on one zero, their energies agreed within 0.13 meV per atom in nine of ten, but about one magnetic run in fifty ended in another state."}}, "run_times": {"relaxation_and_ground_state": ["The learned potential PET-MAD, first guess at the structure, which DFT may not use (12 atoms): 18 s on 4 vCPUs (AMD EPYC).", "r²SCAN+rVV10 single point, 2 runs (12 atoms): 17 s (120 k-points, light settings) and 27 s (36 k-points, spin-polarised) on 4 vCPUs (Intel Xeon).", "r²SCAN+rVV10 single point (12 atoms, 120 k-points, spin-polarised, light settings): 5 s on 16 vCPUs (AMD EPYC).", "r²SCAN+rVV10 relaxation, 2 runs (12 atoms): 20 s (144 k-points, 6 steps) and 21 s (270 k-points, 4 steps) on 16 vCPUs.", "r²SCAN+rVV10 single point with band energies (12 atoms, 144 k-points, bands at 134 k-points): 10 s on 16 vCPUs (AMD EPYC).", "r²SCAN+rVV10 single point with density of states (12 atoms, 72 k-points, 576-point k-mesh for the density of states): 12 s on 16 vCPUs (Intel Xeon).", "r²SCAN+rVV10+SOC single point with density of states (12 atoms, 72 k-points, 576-point k-mesh for the density of states): 39 s on 16 vCPUs (Intel Xeon).", "Together these used 33 vCPU-minutes."]}}